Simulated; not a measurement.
{"formula": "Yb2Cu3(TeO3)4Cl4", "space_group": "P-1", "property": "magnetic ground state among collinear orders", "method": {"name": "r²SCAN+U+rVV10 (U = 3 eV on Cu)", "program": "dft", "known_error": "It can choose the wrong order, or give one to a crystal that really has none, and on three antiferromagnets of divalent Cu in our tests, r²SCAN with a U made the strongest coupling 1.3 to 1.9 times the measured one."}, "notes": ["The moments are spins alone, and a site's is that within a sphere whose radius is about 0.4 of its atom's shortest bond.", "A label such as Cu1 counts that element's sites, in the structure's order.", "The values with spin–orbit coupling rest on a further run, with no atom moved and the spins started along c. All the others leave it out.", "r²SCAN binds trivalent Yb too weakly, by about 0.6 eV for each Yb atom beyond its usual error, and divalent YbCl₂ by 0.4, in our tests against measurement. It also puts Yb's filled 4f levels too high, which narrows the gap of a compound of divalent Yb or closes it.", "Beside the open 4f shell of trivalent Ce, Eu or Yb, the gap in r²SCAN+U+rVV10 usually opens at the 4f levels, and was 4 to 8 times too narrow in our tests on five oxides."], "caution": "Some of these results are doubtful; see the notes after them.", "structure": {"cell": {"a": 5.433, "b": 8.098, "c": 9.118, "alpha": 82.61, "beta": 91.68, "gamma": 77.81}, "sites": [["Yb", "2i", 0.3066, 0.3297, 0.0082], ["Cu", "1a", 0, 0, 0], ["Cu", "2i", 0.3983, 0.0929, 0.7031], ["Te", "2i", 0.1774, 0.6776, 0.2482], ["Te", "2i", 0.1923, 0.7354, 0.7441], ["Cl", "2i", 0.2405, 0.9599, 0.4175], ["Cl", "2i", 0.2699, 0.3537, 0.5616], ["O", "2i", 0.0311, 0.1824, 0.1133], ["O", "2i", 0.0678, 0.5221, 0.1354], ["O", "2i", 0.1227, 0.1551, 0.835], ["O", "2i", 0.3677, 0.7923, 0.1163], ["O", "2i", 0.4068, 0.551, 0.8642], ["O", "2i", 0.4392, 0.8575, 0.7898]], "relaxed_in": "r²SCAN+U+rVV10 (U = 3 eV on Cu)", "starting_structure": "a calculated one from the Materials Project"}, "values": {"magnetic_order": "antiferromagnetic", "kind_of_order_is_decided_in_this_method": true, "net_moment_μB_per_formula_unit": 0.0, "site_moments_μB": {"Yb": [0.93, -0.93], "Cu1": [0.72, -0.72], "Cu2": [0.65, -0.65], "Cl1": [0.07, -0.07], "Cl2": [0.06, -0.06], "O1": [0.06, -0.06], "O6": [0.05, -0.05]}, "with_spin_orbit": {"sizes_of_spin_moments_μB": {"Yb": 0.86, "Cu": 0.67}}, "without_it_on_the_same_k_points": {"sizes_of_spin_moments_μB": {"Yb": 0.93, "Cu": 0.67}}, "list_of_orders": [{"order": "the ground state's order (spins opposed in all of the Cu1–Cu2 pairs at 3.62 Å, all at 4.06 Å, all of the Cu2–Cu2 pairs at 7.46 Å and none of the Cu1–Yb pairs at 3.44 Å)", "energy_meV_per_magnetic_atom": -6.5}, {"order": "spins opposed in all of the Cu1–Cu2 pairs at 3.62 Å, none at 4.06 Å, all of the Cu2–Cu2 pairs at 7.46 Å and all of the Cu1–Yb pairs at 3.44 Å", "energy_meV_per_magnetic_atom": -6.1}, {"order": "spins opposed in all of the Cu1–Cu2 pairs at 3.62 Å, none at 4.06 Å, none of the Cu2–Cu2 pairs at 7.46 Å and all of the Cu1–Yb pairs at 3.44 Å", "energy_meV_per_magnetic_atom": -6.1}, {"order": "Cu opposed to Yb (spins opposed in none of the Cu1–Cu2 pairs at 3.62 Å, none at 4.06 Å, none of the Cu2–Cu2 pairs at 7.46 Å and all of the Cu1–Yb pairs at 3.44 Å)", "energy_meV_per_magnetic_atom": 0}]}, "ground_state": {"method": "r²SCAN+U+rVV10", "program": "dft", "energy_above_hull_meV_per_atom": 0}, "notes_on_the_results": {"notes": ["By their coarse meshes of k-points, the list's energies can be several meV off.", "One compound that might be among its lowest competing phases, Yb₃Cu₃(TeO₃)₄Cl₆ (from the Materials Project, space group P2/c, with 56 atoms in its primitive cell), went uncalculated, so the energy above the hull may be too low.", "Cu spins are opposed in all of the Cu1–Cu2 pairs at 3.62 Å and in all at 4.06 Å. Yb spins are parallel out to 8.75 Å, and opposed in all of the Yb–Yb pairs at 9.12 Å and in all at 9.61 Å. The spins form alternating (001) layers, 2.7 to 3.7 Å apart.", "This is the lowest state found from 45 collinear starts. The list's distances and energies, per Yb or Cu atom, are from rougher runs with fewer k-points, on the structure relaxed from parallel spins. With the two compared states relaxed and with the full k-points, this state lies 6.8 meV per Yb or Cu atom below the state that parallel spins led to. Some spins of a parallel start turned over by themselves, so there is no relaxed parallel state to compare with. The list leaves out further states, from −5.3 up.", "The electrons with a U may settle in several states, and this is the lowest that a search found in this cell."]}}